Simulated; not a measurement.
{"formula": "IrSb3", "space_group": "Im-3", "property": "Raman spectrum", "method": {"name": "harmonic modes at Γ, from force constants, Born charges and Raman tensors by perturbation theory in r²SCAN, with Placzek's formula for a powder's areas at 532 nm and 300 K, off resonance", "program": "The DFT code, with our own scripts for the modes, their symmetries and their areas", "known_error": "In our tests on 40 insulators, half of 110 measured Raman lines were met within 1.4%, and nine in ten within 7%."}, "notes": ["Strongest means of largest area. Widths aren't calculated, and a narrow line may stand taller.", "Only a few kinds of bond are examined in naming a mode's motion, so it may also stretch others.", "The values leave out spin–orbit coupling."], "caution": "Some of these results are doubtful; see the notes after them.", "values": {"lines_allowed_by_symmetry": 8, "strongest_line_cm-1": null, "strongest_line_percent_of_area": null, "strongest_line_efficiency_1e-9_per_cm_per_sr": null, "total_efficiency_1e-9_per_cm_per_sr": null, "lines": [{"frequency_cm-1": 86, "symmetry": "Tg", "area_percent_of_strongest": null, "kinetic_energy_and_motion": "Sb 100%"}, {"frequency_cm-1": 123, "symmetry": "Tg", "area_percent_of_strongest": null, "kinetic_energy_and_motion": "Sb 100%"}, {"frequency_cm-1": 144, "symmetry": "Eg", "area_percent_of_strongest": null, "kinetic_energy_and_motion": "Sb 100%"}, {"frequency_cm-1": 161, "symmetry": "Ag", "area_percent_of_strongest": null, "kinetic_energy_and_motion": "Sb 100%"}, {"frequency_cm-1": 172, "symmetry": "Tg", "area_percent_of_strongest": null, "kinetic_energy_and_motion": "Sb 100%; stretches Ir–Sb"}, {"frequency_cm-1": 191, "symmetry": "Ag", "area_percent_of_strongest": null, "kinetic_energy_and_motion": "Sb 100%"}, {"frequency_cm-1": 198, "symmetry": "Eg", "area_percent_of_strongest": null, "kinetic_energy_and_motion": "Sb 100%"}, {"frequency_cm-1": 204, "symmetry": "Tg", "area_percent_of_strongest": null, "kinetic_energy_and_motion": "Sb 100%; stretches Ir–Sb"}], "optical_modes_by_where_symmetry_allows_them": {"Raman": "2Ag + 2Eg + 4Tg", "infrared": "7Tu", "neither Raman nor infrared": "2Au + 2Eu"}, "mean_electronic_permittivity": 19.53}, "structure": {"cell": {"a": 9.327}, "sites": [["Ir", "8c", 0.25, 0.25, 0.25], ["Sb", "24g", 0, 0.1534, 0.3397]], "relaxed_in": "r²SCAN", "starting_structure": "a measured one from the Crystallography Open Database"}, "ground_state": {"method": "r²SCAN", "program": "dft", "energy_above_hull_meV_per_atom": 0, "magnetic_order": "none"}, "notes_on_the_results": {"notes": ["In r²SCAN the least direct gap is only 0.36 eV, under our limit of 0.7 eV, below which a response of third order depends strongly on the gap, and may not be converged. So the lines' areas are unsettled, and nothing that rests on them counts as a value.", "By the unsettled areas, the line of largest area, at 161 cm⁻¹ and of symmetry Ag, has an efficiency of 17480 × 10⁻⁹ per cm and steradian, and 48% of the area of all the lines. Together, they have 36637 × 10⁻⁹ per cm and steradian.", "In the vibration at 161 cm⁻¹, with the largest move of an atom taken as 0.1 Å, the first-order changes of length include +0.02 Å for Ir–Sb (2.64 Å long) and −0.19 to +0.05 Å for Sb–Sb (2.86 to 2.99 Å long, and changing most at 2.99).", "With a least direct gap of only 0.36 eV in r²SCAN, the Raman strengths are rough, and in our test a gap of 1.2 eV gave ZnO the wrong strongest line. They grow fast as a gap narrows, so any error in the gap shows in them, and a laser of 2.33 eV that is near the real gap, or above it, gives other strengths, by resonance.", "A separate calculation of its harmonic spectrum, by frozen waves, found no imaginary mode at its own wavevectors.", "The remaining notes are on the crystal's structure and ground state.", "In r²SCAN, a gap as narrow as this crystal's is often half the real one, or less."]}, "run_times": {"this_property": ["r²SCAN DFPT Γ-point phonons, permittivity and Born charges with their ground state (16 atoms, 5×5×5 k-mesh, 9×9×9 k-mesh for the density and further k-points of its own for the field's response): 3.8 min on 16 vCPUs (AMD EPYC).", "r²SCAN DFPT Raman tensors and χ⁽²⁾ with their ground state (16 atoms, 3×3×3 k-mesh, 6×6×6 k-mesh for the density and further k-points of its own for the field's response): 16 min on 16 vCPUs (AMD EPYC).", "Together these used 5.3 vCPU-hours."]}}